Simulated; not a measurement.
{"formula": "C11H10AgF3N6O3S", "space_group": "P-1", "property": "relaxed structure and formation energy", "method": {"name": "r²SCAN+rVV10", "program": "dft", "known_error": "On molecular and organic crystals with hydrogen in our tests, none with a Hubbard U, it put 14 formation energies 0.1 eV per atom below their measured enthalpies, and made volumes 5% too small, on average. Its competing phases and elements may have used any of our builds. Put on one zero, their energies agreed within 0.13 meV per atom in nine of ten, but about one magnetic run in fifty ended in another state."}, "notes": ["The hull is built from a list of measured and predicted phases of these elements, in the same method. Most of those were relaxed by a learned potential and then loosely by DFT, which in a few left the potential's cell as it was.", "In our tests the cohesive energies of 22 transition metals missed by 0.4 eV per atom on average, and a compound carries its elements' errors in proportion.", "The formation energy leaves out zero-point energy, which matters with so much hydrogen.", "The cohesive energy is relative to free atoms, and not to free molecules.", "An organic compound can lie far above the hull and still keep, since its bonds change only over high barriers.", "The groups are judged by their atoms' distances, and leave out bonds to metals.", "A label such as C1 counts that element's sites, in the structure's order.", "The formation energy is relative to fcc Ag, graphite, O₂ molecules, N₂ molecules, H₂ molecules, orthorhombic S₈ and F₂ molecules.", "Our list of phases has no other structure of this formula, so none was compared.", "r²SCAN+rVV10 puts Cu's and Ag's filled d levels too high, so such a compound's gap is typically 0.6 to 1.1 eV too narrow, and can close."], "values": {"formation_energy_eV_per_atom": -0.3, "energy_above_hull_meV_per_atom": 347, "cohesive_energy_eV_per_atom": 4.71, "band_gap_eV": 3.88, "gap_is_direct": false, "least_direct_gap_eV": 3.91, "density_g_per_cm3": 2.2, "volume_Å3_per_atom": 10.16, "magnetic_order": "none", "covalent_groups_of_non_metals_per_formula_unit": {"C10H10N6": 1, "CF3O3S": 1}, "dimensions_of_bonding": 0, "is_polar": false, "nearest_neighbours_Å": {"C–H": 1.08, "C–N": 1.33, "C–F": 1.34, "N–N": 1.35, "O–S": 1.45, "Ag–N": 2.24}, "neighbours": {"Ag": "5 N (3 at 2.24 to 2.40 and 2 at 2.79 to 2.98 Å), 1 Ag at 2.82 Å and 2 O at 2.82 and 2.86 Å [3 more N at 3.25 to 3.31 Å]", "C1, C4, C5, C7, C8 and C10": "1 H at 1.08 Å, 1 N at 1.33 to 1.36 Å and 1 C at 1.37 to 1.40 Å (N–C–C 107 to 112°)", "C2": "1 H at 1.09 Å and 3 N (1 at 1.43, 1 at 1.44 and 1 at 1.45 Å)", "C3": "3 F at 1.34 Å and 1 S at 1.84 Å", "C6, C9 and C11": "1 H at 1.08 Å and 2 C at 1.37 to 1.40 Å (C–C–C 105°)", "O1 and O3": "1 S at 1.45 Å and 1 Ag at 2.82 to 2.86 Å (S–O–Ag 96 to 98°)", "O2": "1 S at 1.46 Å", "N1, N4 and N6": "1 N at 1.35 Å and 2 C at 1.36 to 1.45 Å", "N2 and N5": "1 C at 1.33 to 1.34 Å, 1 N at 1.35 Å (C–N–N 105°) and 2 Ag (1 at 2.39 to 2.40 and 1 at 2.79 to 2.98 Å)", "N3": "1 C at 1.33 Å, 1 N at 1.35 Å (C–N–N 105°) and 1 Ag at 2.24 Å", "H1, H2, H3, H4, H5, H6, H7, H8, H9 and H10": "1 C at 1.08 to 1.09 Å", "S": "3 O (2 at 1.45 and 1 at 1.46 Å) and 1 C at 1.84 Å", "F1, F2 and F3": "1 C at 1.34 Å"}, "shortest_distances_of_other_pairs_Å": {"Ag–F": 3.21, "Ag–C": 3.22}, "lowest_mixture_of_other_formulas": [{"formula": "NH4HF2", "space_group": "Pmna", "share_of_atoms": 0.343, "formation_energy_eV_per_atom": -1.183, "structure_is_from": "the Materials Project"}, {"formula": "C3H3O3N3", "space_group": "C2/c", "share_of_atoms": 0.286, "formation_energy_eV_per_atom": -0.711, "structure_is_from": "the Materials Project"}, {"formula": "C", "share_of_atoms": 0.236}, {"formula": "N2", "space_group": "P4_2/mnm", "share_of_atoms": 0.057, "formation_energy_eV_per_atom": -0.047, "structure_is_from": "the Materials Project"}, {"formula": "AgS2", "space_group": "Pa-3", "share_of_atoms": 0.029, "formation_energy_eV_per_atom": -0.093, "structure_is_by_analogy": true}, {"formula": "Ag2S", "space_group": "P2_1/c", "share_of_atoms": 0.029, "formation_energy_eV_per_atom": -0.107, "structure_is_from": "the Materials Project"}, {"formula": "CO2", "space_group": "Pa-3", "share_of_atoms": 0.021, "formation_energy_eV_per_atom": -1.384, "structure_is_from": "the Materials Project"}], "energy_above_that_mixture_meV_per_atom": 347}, "structure": {"cell": {"a": 8.641, "b": 9.247, "c": 10.192, "alpha": 71.39, "beta": 67.25, "gamma": 81.55}, "sites": [["Ag", "2i", 0.0552, 0.3624, 0.4623], ["C", "2i", 0.1436, 0.684, 0.0213], ["C", "2i", 0.1405, 0.3483, 0.7843], ["C", "2i", 0.2017, 0.0214, 0.2078], ["C", "2i", 0.2577, 0.0662, 0.5936], ["C", "2i", 0.2851, 0.6098, 0.1716], ["C", "2i", 0.3045, 0.6666, 0.0213], ["C", "2i", 0.3029, 0.1046, 0.7779], ["C", "2i", 0.3299, 0.6682, 0.4909], ["C", "2i", 0.3387, 0.0035, 0.6955], ["C", "2i", 0.3449, 0.5459, 0.7094], ["C", "2i", 0.4153, 0.6637, 0.5844], ["O", "2i", 0.0554, 0.2856, 0.2157], ["O", "2i", 0.3188, 0.2741, 0.008], ["O", "2i", 0.322, 0.2326, 0.2568], ["N", "2i", 0.0391, 0.6381, 0.1656], ["N", "2i", 0.124, 0.5929, 0.2596], ["N", "2i", 0.1783, 0.1979, 0.6103], ["N", "2i", 0.2064, 0.2193, 0.7245], ["N", "2i", 0.2149, 0.5605, 0.5525], ["N", "2i", 0.2256, 0.4874, 0.6868], ["H", "2i", 0.0947, 0.7233, 0.9325], ["H", "2i", 0.1737, 0.3218, 0.8827], ["H", "2i", 0.2537, 0.0237, 0.508], ["H", "2i", 0.3374, 0.106, 0.8684], ["H", "2i", 0.3454, 0.7448, 0.382], ["H", "2i", 0.3664, 0.4986, 0.8125], ["H", "2i", 0.3796, 0.579, 0.2211], ["H", "2i", 0.4203, 0.6915, 0.927], ["H", "2i", 0.4138, 0.8999, 0.7078], ["H", "2i", 0.5154, 0.7345, 0.564], ["S", "2i", 0.2273, 0.2272, 0.1678], ["F", "2i", 0.1069, -0.0026, 0.1396], ["F", "2i", 0.1282, 0.9574, 0.3542], ["F", "2i", 0.351, 0.9503, 0.1605]], "relaxed_in": "r²SCAN+rVV10", "before_relaxation": {"source": "a measured one from the Crystallography Open Database", "space_group": "P-1", "cell": {"a": 8.692, "b": 9.497, "c": 10.332, "alpha": 71.59, "beta": 68.45, "gamma": 81.85}, "sites": [["Ag", "2i", 0.0602, 0.3665, 0.4587], ["C", "2i", 0.1392, 0.6856, 0.0288], ["C", "2i", 0.14, 0.3494, 0.7838], ["C", "2i", 0.2038, 0.0299, 0.2073], ["C", "2i", 0.2587, 0.0797, 0.5907], ["C", "2i", 0.2803, 0.6118, 0.1766], ["C", "2i", 0.297, 0.6692, 0.0301], ["C", "2i", 0.3005, 0.1119, 0.7764], ["C", "2i", 0.3209, 0.6642, 0.5032], ["C", "2i", 0.337, 0.0164, 0.6938], ["C", "2i", 0.3391, 0.5425, 0.7157], ["C", "2i", 0.4053, 0.6586, 0.5963], ["O", "2i", 0.0622, 0.2833, 0.219], ["O", "2i", 0.3115, 0.2732, 0.014], ["O", "2i", 0.3289, 0.2331, 0.252], ["N", "2i", 0.0374, 0.6387, 0.1688], ["N", "2i", 0.1233, 0.5934, 0.2621], ["N", "2i", 0.18, 0.2067, 0.6076], ["N", "2i", 0.2061, 0.2246, 0.7231], ["N", "2i", 0.2096, 0.5586, 0.5588], ["N", "2i", 0.2223, 0.4856, 0.6911], ["H", "2i", 0.1067, 0.7227, 0.9456], ["H", "2i", 0.1686, 0.3249, 0.874], ["H", "2i", 0.2616, 0.037, 0.5181], ["H", "2i", 0.3349, 0.1012, 0.8564], ["H", "2i", 0.3404, 0.7351, 0.4107], ["H", "2i", 0.3696, 0.5084, 0.8001], ["H", "2i", 0.3709, 0.5887, 0.211], ["H", "2i", 0.3966, 0.6918, 0.9491], ["H", "2i", 0.4014, 0.9266, 0.7038], ["H", "2i", 0.4902, 0.7217, 0.5803], ["S", "2i", 0.2292, 0.2276, 0.169], ["F", "2i", 0.1089, 0.0059, 0.1406], ["F", "2i", 0.1325, 0.967, 0.3497], ["F", "2i", 0.348, 0.9599, 0.1632]]}}, "measured": ["Measured at 150 K: a = 8.692 Å, b = 9.497 Å, c = 10.332 Å, α = 71.59°, β = 68.45° and γ = 81.85° (Reger et al., Dalton Transactions, 2008; COD 7003728). The relaxed volume is 5.4% smaller. In the measured cell, the relaxed fractional coordinates put every atom but H within 0.13 Å of its measured place, and every H within 0.27 Å. A measured place of H is often rough, above all where it was found with X-rays, which hardly see H and put it too near the atom that it is bonded to."], "notes_on_the_results": {"notes": ["DFT reaches this structure both by itself and after a learned potential has taken the relaxation's first steps. No distortion of lower symmetry was looked for, except any that an order of spins or orbitals brings, so the crystal may be unstable against one.", "Its volume ends 5% smaller than in the measured structure from which it began. The calculation leaves out thermal and zero-point expansion.", "Through its 2 O and 5 N, Ag shares a face with 1 Ag, and an edge with 1 S. Through its 3 O, S shares an edge with 1 Ag. That count leaves out C and F.", "The strongest bonds, judged by their lengths, form separate Ag₂C₂₀N₁₂H₂₀ and CF₃SO₃ groups, and the shortest contact between those is O–H at 2.03 Å. Between atoms other than H it is Ag–O at 2.82 Å.", "No moments survive from a start with parallel spins.", "The band gap is indirect, from Γ to the zone-boundary point k = (0, 0.5, 0.5). The least direct gap lies at the zone-boundary point k = (0, 0.5, 0.5). Here k is in the reciprocal axes of the conventional cell."]}, "run_times": {"relaxation_and_ground_state": ["The learned potential PET-MAD, first guess at the structure, which DFT may not use (70 atoms): 72 s on 4 vCPUs (AMD EPYC).", "r²SCAN+rVV10 single point, 2 runs (70 atoms, spin-polarised): 17 s (12 k-points) and 54 s (18 k-points) on 16 vCPUs (Intel Xeon).", "r²SCAN+rVV10 relaxation, 5 runs (70 atoms): from 14 s (12 k-points, 5 steps) to 1.8 min (12 k-points, 12 steps) on 16 vCPUs, summing to 5.1 min.", "r²SCAN+rVV10 single point with band energies, 2 runs (70 atoms, 18 k-points): 36 s (bands at 16 k-points) and 86 s (bands at 68 k-points) on 16 vCPUs (Intel Xeon).", "Together these used 2.3 vCPU-hours."]}}